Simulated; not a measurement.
{"conductor": "CoAl (CsCl type)", "space_group": "Pm-3m (221)", "shape": "a free-standing (100) film with both faces ending in Al", "atoms_in_the_bare_cut's_repeat": "Al7Co6", "nominal_thickness_nm_at_PBEsol's_lattice": 1.84, "series": ["The (100) films of CoAl (CsCl type) with both faces ending in Al", "Conductors' bare films of about 1.8 nm in thickness"], "about": "The ballistic conductance counts the channels that are open along the current, with the atoms at rest. It's the most that this perfect periodic structure could pass, with ideal contacts, and isn't a resistivity: a real line conducts far less once it's longer than a mean free path, and roughness can scatter its surface's states most.", "method": "Plane-wave PAW DFT in VASP, in PBEsol, r²SCAN and RPBE, at 450 eV, with the datasets Al and Co, about 15 Å of vacuum and no dipole correction. The structure is PBEsol's, and in r²SCAN and RPBE it's scaled evenly to that method's own bulk volume, without being relaxed again. The self-consistent run, which gives the work function, has a Gaussian smearing of 0.06 eV, and k-points that span 60 Å or more. In its fixed potential we took the bands and their slopes at 1216 k-points in PBEsol, on a mesh that is 3 times as fine near the Fermi level. Our own script then continued each level linearly across its cell of that mesh, found the chemical potential at 300 K, and averaged the number of open channels over the electrons' energies. The bulk's values are calculated likewise, along the same direction. The nominal thickness is that of a layer that holds the conductor's atoms at the bulk's mean volume for an atom. The excess energy is at 0 K, over as much of the bulk crystal as its atoms make, with the rest as Al metal. That is a lower bound, as the conductor may form a richer compound before it can stand beside that element. 1 fΩ m² is 10⁻¹⁵ Ω m², and one quantum is 77.5 µS.", "structure_found_by": "It's a flat cut through the crystal. It keeps PBEsol's bulk lattice along its plane, in the shortest repeat. PBEsol relaxed all its atoms, both as cut and from a shaken start with no symmetry. The shaken one ended no lower, to within 6 meV, so PBEsol then relaxed the other. Longer repeats and other packings weren't searched, so it needn't be the lowest form, and a real film might reconstruct or break up. PBEsol's relaxation has 0.1 eV of smearing, and k-points that span 40 Å or more. With those it also tried a start with parallel moments and one with mixed signs. The cell is 0.035 eV lower with moments, so it was relaxed again with them, and the other methods start from those. Each method's final run also started from larger moments, whose state is taken, with no further relaxation, if it's over 3 meV lower. Another magnetic order may be lower still.", "tests": "Our sums gave free electrons' exact conductance within 1% in one, two and three dimensions, but they can miscount at a node or a small gap, usually upwards, unless the mesh there is very fine. Several metals' bulk conductances are within about 1% of those that a second code, our DFT code, gave by another method, and CoSi's and CuAl2's within 3%. A finer mesh moved most tested bulks' by at most about 1%. In seven films, of Cu, Ru, Mo, NiAl, MoP, CoSi and NbAs, a cutoff of 600 eV, 5 Å more vacuum, denser k-points or a finer mesh for the bands moved r²SCAN's conductance by at most 1.1%, its excess energy by 0.4% and its work function by 0.03 eV (0.7%). ", "lab_check": "The conductance hasn't been checked against measurements. The work functions missed our check, on 24 clean faces of ten elements, in films of 1.5 nm or more, against Derry, Kern and Worth's recommended values (as arXiv:1902.07811 quotes them). On average r²SCAN's were 0.28 eV (5.9%) off, PBEsol's 0.20 eV (4.2%) and RPBE's 0.41 eV (8.7%), mostly too low, where our mark was 5%. Their changes between faces were 38 to 43% off, against a mark of 35%, though about 89% had the right sign.", "results": {"PBEsol": {"ballistic_conductance_along": {"[010]": {"in_quanta_of_2e2_over_h_per_nm_of_width": 13.6, "per_area_of_the_cross_section_per_fOhm_m2": 0.573, "the_bulk's_per_fOhm_m2": 0.486, "over_the_bulk's": 1.18, "quanta_with_the_chemical_potential_shifted_by_eV": {"-0.2": 11.5, "-0.1": 12.2, "+0.1": 15.4, "+0.2": 19.0}, "percent_in_the_up_spin": 66, "conductivity_over_the_bulk's_if_all_states_had_one_lifetime": 1.11}, "[011]": {"in_quanta_of_2e2_over_h_per_nm_of_width": 12.8, "per_area_of_the_cross_section_per_fOhm_m2": 0.541, "the_bulk's_per_fOhm_m2": 0.436, "over_the_bulk's": 1.24, "quanta_with_the_chemical_potential_shifted_by_eV": {"-0.2": 10.7, "-0.1": 11.3, "+0.1": 14.6, "+0.2": 18.5}, "percent_in_the_up_spin": 67, "conductivity_over_the_bulk's_if_all_states_had_one_lifetime": 1.11}}, "density_of_states_at_the_chemical_potential_per_eV_and_atom_of_the_conductor": 0.476, "the_bulk's_density_of_states": 0.343, "work_function_eV": 3.75, "excess_energy_eV_per_atom": 0.116, "excess_energy_per_nominal_surface_J_m2": 1.51, "moments_in_the_atoms'_spheres_muB": {"least": 0.0, "most": 0.51, "sum": 1.42}}, "r²SCAN": {"lengths_scaled_by": 0.9994, "ballistic_conductance_along": {"[010]": {"in_quanta_of_2e2_over_h_per_nm_of_width": 12.0, "per_area_of_the_cross_section_per_fOhm_m2": 0.508, "the_bulk's_per_fOhm_m2": 0.416, "over_the_bulk's": 1.22, "quanta_with_the_chemical_potential_shifted_by_eV": {"-0.2": 12.5, "-0.1": 12.5, "+0.1": 11.9, "+0.2": 13.7}, "percent_in_the_up_spin": 69, "conductivity_over_the_bulk's_if_all_states_had_one_lifetime": 1.33}, "[011]": {"in_quanta_of_2e2_over_h_per_nm_of_width": 11.5, "per_area_of_the_cross_section_per_fOhm_m2": 0.484, "the_bulk's_per_fOhm_m2": 0.379, "over_the_bulk's": 1.28, "quanta_with_the_chemical_potential_shifted_by_eV": {"-0.2": 11.7, "-0.1": 11.8, "+0.1": 11.5, "+0.2": 13.7}, "percent_in_the_up_spin": 70, "conductivity_over_the_bulk's_if_all_states_had_one_lifetime": 1.33}}, "density_of_states_at_the_chemical_potential_per_eV_and_atom_of_the_conductor": 0.299, "the_bulk's_density_of_states": 0.299, "work_function_eV": 3.73, "excess_energy_eV_per_atom": 0.1, "excess_energy_per_nominal_surface_J_m2": 1.3, "moments_in_the_atoms'_spheres_muB": {"least": -0.01, "most": 0.75, "sum": 2.09}}, "RPBE": {"lengths_scaled_by": 1.0172, "ballistic_conductance_along": {"[010]": {"in_quanta_of_2e2_over_h_per_nm_of_width": 12.5, "per_area_of_the_cross_section_per_fOhm_m2": 0.518, "the_bulk's_per_fOhm_m2": 0.467, "over_the_bulk's": 1.11, "quanta_with_the_chemical_potential_shifted_by_eV": {"-0.2": 12.2, "-0.1": 12.2, "+0.1": 14.2, "+0.2": 17.8}, "percent_in_the_up_spin": 73, "conductivity_over_the_bulk's_if_all_states_had_one_lifetime": 1.18}, "[011]": {"in_quanta_of_2e2_over_h_per_nm_of_width": 12.0, "per_area_of_the_cross_section_per_fOhm_m2": 0.496, "the_bulk's_per_fOhm_m2": 0.419, "over_the_bulk's": 1.18, "quanta_with_the_chemical_potential_shifted_by_eV": {"-0.2": 11.5, "-0.1": 11.5, "+0.1": 13.8, "+0.2": 17.8}, "percent_in_the_up_spin": 75, "conductivity_over_the_bulk's_if_all_states_had_one_lifetime": 1.18}}, "density_of_states_at_the_chemical_potential_per_eV_and_atom_of_the_conductor": 0.391, "the_bulk's_density_of_states": 0.374, "work_function_eV": 3.58, "excess_energy_eV_per_atom": 0.097, "excess_energy_per_nominal_surface_J_m2": 1.23, "moments_in_the_atoms'_spheres_muB": {"least": -0.01, "most": 0.62, "sum": 1.74}}}, "agreement_on_the_conductance_per_area": {"[010]": {"range_across_methods_as_percent_of_their_mean": 12, "it_is": "above the bulk's in every method"}, "[011]": {"range_across_methods_as_percent_of_their_mean": 11, "it_is": "above the bulk's in every method"}}, "inside_the_film": {"about": "In PBEsol. The shares of the conductance along [010] weigh each state by its projections on the atoms' spheres, which favour d orbitals.", "layers": 13, "spacings_of_the_top_layers_in_the_bulk_and_here_A": [[1.412, 1.313], [1.412, 1.482], [1.412, 1.429]], "percent_of_the_conductance_by_layer_from_the_top": [["Al", 2.1], ["Co", 19.4], ["Al", 0.8], ["Co", 14.8], ["Al", 0.6], ["Co", 12.1], ["Al", 0.5], ["Co", 12.1], ["Al", 0.6], ["Co", 14.8], ["Al", 0.8], ["Co", 19.4], ["Al", 2.1]]}, "structure_in_PBEsol": {"repeat_A": [[2.8232, 0.0, 0.0], [0.0, 2.8232, 0.0]], "currents'_directions": {"[010]": [1.0, 0.0, 0.0], "[011]": [0.707, 0.707, 0.0]}, "atoms_A": [["Al", 1.412, 1.412, 7.477], ["Co", 2.823, 2.823, 8.79], ["Al", 1.412, 1.412, 10.271], ["Co", 2.823, 2.823, 11.701], ["Al", 1.412, 1.412, 13.115], ["Co", 2.823, 2.823, 14.536], ["Al", 1.412, 1.412, 15.95], ["Co", 2.823, 2.823, 17.364], ["Al", 1.412, 1.412, 18.785], ["Co", 2.823, 2.823, 20.199], ["Al", 1.412, 1.412, 21.629], ["Co", 2.823, 2.823, 23.11], ["Al", 1.412, 1.412, 24.423]], "their_moments_muB": [0.01, 0.5, 0.0, 0.12, 0.0, 0.05, 0.0, 0.05, 0.0, 0.12, 0.0, 0.5, 0.01]}, "run_times": ["PBEsol relaxation of a bulk crystal, in VASP, 3 runs (1 to 2 atoms): 5 to 7 s each on 16 vCPUs (AMD EPYC).", "PBEsol bands of a bulk crystal, in VASP (2 atoms): 82 s on 16 vCPUs (AMD EPYC).", "r²SCAN relaxation of a bulk crystal, in VASP, 4 runs (1 to 2 atoms): 12 to 30 s each on 16 vCPUs (AMD EPYC).", "r²SCAN bands of a bulk crystal, in VASP (2 atoms): 194 s on 16 vCPUs (AMD EPYC).", "RPBE relaxation of a bulk crystal, in VASP, 4 runs (1 to 2 atoms): 6 to 12 s each on 16 vCPUs (AMD EPYC).", "RPBE bands of a bulk crystal, in VASP (2 atoms): 70 s on 16 vCPUs (AMD EPYC).", "PBEsol relaxation of a film, in VASP, 4 runs (13 atoms): 76 to 370 s each on 16 vCPUs (AMD EPYC, Intel Xeon).", "PBEsol single point of a film, in VASP, 3 runs (13 atoms): 183 to 303 s each on 16 vCPUs (AMD EPYC).", "PBEsol bands of a film, in VASP (13 atoms): 4,355 s on 16 vCPUs (AMD EPYC).", "PBEsol single point of a bulk crystal, in VASP, 2 runs (1 to 2 atoms): 5 to 12 s each on 16 vCPUs (AMD EPYC).", "r²SCAN bands of a film, in VASP (13 atoms): 9,281 s on 16 vCPUs (AMD EPYC).", "r²SCAN single point of a film, in VASP (13 atoms): 1,194 s on 16 vCPUs (Intel Xeon).", "r²SCAN single point of a bulk crystal, in VASP, 2 runs (1 to 2 atoms): 20 to 33 s each on 16 vCPUs (AMD EPYC).", "RPBE bands of a film, in VASP (13 atoms): 4,524 s on 16 vCPUs (AMD EPYC).", "RPBE single point of a film, in VASP (13 atoms): 129 s on 16 vCPUs (AMD EPYC).", "RPBE single point of a bulk crystal, in VASP, 2 runs (1 to 2 atoms): 24 to 37 s each on 16 vCPUs (AMD EPYC)."]}